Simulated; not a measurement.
{"formula": "KSnPS4", "space_group": "P2_1/c", "property": "point defect", "of": {"defect": "S on Sn's site"}, "method": {"name": "HSE06 supercell at one k-point, with the atoms held where r²SCAN left them after a search in PBEsol, and corrected for its size", "program": "VASP 6.6.1, with our DFT code for the band gap and the permittivities, and pydefect 0.10.1 for the correction", "known_error": "This sort of defect wasn't checked systematically, but donors' levels deeper than 0.1 eV were 0.3 eV from measured ones on average, and anion vacancies' 0.5 eV."}, "notes": ["Charges from +2 to −2 were calculated, in a supercell of 56 atoms whose images lie 11.1 Å apart. There, at one mean-value k-point, away from Γ, VASP relaxed 21 defect structures with PBEsol, and then, with r²SCAN, the best at each charge that the defect held. A relaxation stops, often at its first step in the second functional, once it is predicted to gain under 4 meV more in the first or 8 meV in the second, and that gain is counted. One that runs out of steps may have up to 50 meV left. The size correction (after Kumagai and Oba) uses a static permittivity of 7 to 31 by axis.", "The remaining notes are on the crystal's structure and ground state.", "The gap in r²SCAN is typically 20 to 30% too narrow, by our tests."], "caution": "Some of these results are doubtful; see the notes after them.", "structure": {"cell": {"a": 6.928, "b": 12.227, "c": 11.417, "beta": 128.96}, "sites": [["K", "4e", 0.1074, 0.1049, 0.3716], ["Sn", "4e", 0.299, 0.6285, 0.6148], ["P", "4e", 0.3437, 0.1621, 0.1336], ["S", "4e", 0.1293, 0.2354, 0.6458], ["S", "4e", 0.127, 0.0833, 0.9276], ["S", "4e", 0.3886, 0.75, 0.8494], ["S", "4e", 0.4911, 0.5466, 0.1963]], "relaxed_in": "r²SCAN", "starting_structure": "a measured one from the Crystallography Open Database"}, "values": {"host_band_gap_eV": 2.56, "stable_charges": [0, -2], "further_charges_may_be_stable": true, "transition_levels": [{"charges": "0/-2", "above_valence_band_eV": 1.12, "below_conduction_band_eV": 1.44}]}, "ground_state": {"method": "r²SCAN", "program": "our DFT code", "energy_above_hull_meV_per_atom": 0, "magnetic_order": "none"}, "notes_on_the_results": {"notes": ["VASP then ran HSE06 on four of the defect's structures and on the perfect cell, with the atoms held. Those are the states that were stable in r²SCAN or might become so, and the hybrid hasn't tested any other charge. The valence-band top is the perfect cell's highest level, moved by r²SCAN's step from its k-point to the true top, and the gap of 2.6 eV is HSE06's by our DFT code. These values leave out spin–orbit coupling, which narrows the ground state's gap by 0.02 eV.", "As the Fermi level rises through the gap, the defect's charge goes from 0 to −2. (0/−2) lies 1.12 eV above the valence-band top and 1.44 eV below the conduction-band bottom. It takes more than one electron at once (negative U), and there the charge −1 lies 0.66 eV higher. No positive state was found to be stable in the gap.", "Counting from the valence-band top, the study from r²SCAN's energies, in the same gap, has (0/−2) at 1.04 eV.", "At a charge of 0, it has 3 S at 2.06 to 3.16 Å, where Sn had 5 S at 2.72 to 3.08 Å (of which 2 S are now 3.11 to 3.42 Å away), and lies 0.5 Å off the site, and 2 S atoms have moved 1.0 to 1.1 Å off their sites. At a charge of −2, it has 1 S at 2.02 Å, where Sn had 5 S at 2.72 to 3.08 Å (of which 4 S are now 3.72 to 5.70 Å away), and lies 2.7 Å off the site, and one Sn atom has moved 0.8 Å towards the defect's site.", "At a charge of 0 at least one starting structure didn't settle, or rearranged the whole cell, and is left out. At a charge of +2, r²SCAN's own state would be stable. It is left out, since this method can't put a further hole's energy on the same footing as the trapped first one's, so the defect may well turn positive.", "At a charge of −2 it has moved so far that it is really an interstitial beside a vacancy. Only the nearest neighbours are listed, so longer bonds may be left out.", "The study in r²SCAN has this doubt. By a count of its electrons it could be a donor, but no run at a positive charge gave a state that is counted. r²SCAN's valence band lies above HSE06's, and may cover a donor level. So any level near that band may be wrong, and a positive charge may be stable.", "HSE06 often makes so wide a gap too narrow, by a few tenths of an eV or, in the widest, by over 2 eV, so levels may lie further from one edge or both than is given, and one just inside the true gap may be missed.", "The remaining notes are on the crystal's structure and ground state.", "Its volume ends 8% larger than in the measured structure from which it began, which is beyond the usual error."]}, "run_times": {"this_property": ["Our DFT code, r²SCAN single point (28 atoms, 12 k-points): 18 s on 4 vCPUs (Intel Xeon 6975P-C).", "Our DFT code, HSE06 single point with band energies (28 atoms, 12 k-points, bands at 1 k-point): 3.4 min on 32 vCPUs (Intel Xeon).", "Our DFT code, r²SCAN single point with band energies (28 atoms, 45 k-points, bands at 4 k-points): 25 s on 4 vCPUs (AMD EPYC 9R45).", "Our DFT code, r²SCAN DFPT Γ-point phonons, permittivity and Born charges with their ground state (28 atoms, 24 k-points, further k-points of its own for the field's response): 8 s on one H100 GPU.", "Our DFT code, r²SCAN DFPT Γ-point phonons with their ground state (28 atoms, 84 k-points): 4.1 min on 16 vCPUs (AMD EPYC).", "pydefect, finite-size charge corrections, 31 runs: 2 to 9 s each on 4 vCPUs, summing to 99 s.", "Its runs, timed or not, include those on the perfect crystal, and the semilocal search for the defect's structures."]}}